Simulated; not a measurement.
{"title": "On fluorinated bixbyite In₂O₃(111), with 3.4 F per nm², one In atom takes 2 CH₃ in exchange for the surface's halide", "sort": "ligand exchange", "process": "A model of a step in thermal atomic layer etching. Materials and reagents are varied systematically, so this pair needn't be a known or workable etch.", "surface": "fluorinated bixbyite In₂O₃(111), with 3.4 F per nm². The reacting atom is one of the top In atoms, chosen for its bonds to F. It starts with 3 O and 3 F as neighbours, of which no F is terminal.", "notation": "Each energy is that of its equation's right side less the left, so it's negative where energy is released. What isn't in square brackets is a gas.", "series": [{"series": "On fluorides and fluorinated surfaces, a metal atom takes 2 CH₃ in exchange for the surface's halide", "what_changes": "the surface", "here": "fluorinated bixbyite In₂O₃(111), with 3.4 F per nm²"}, {"series": "On fluorinated bixbyite In₂O₃(111), with 3.4 F per nm², one In atom takes 2 of an anionic ligand in exchange for the surface's halide", "what_changes": "the ligand", "here": "CH₃"}, {"series": "On fluorinated bixbyite In₂O₃(111), with 3.4 F per nm², one In atom takes one CH₃ after another", "what_changes": "their number", "here": 2}], "method": {"slab": "The slab was cut from the bulk crystal, with 3 trilayers, of which the lowest is held. Some of the top layer's O were each exchanged for two F, at places that were sought with the learned potential PET-MAD and ranked in r²SCAN+rVV10. Its back has the same ending, which is held too. For this record DFT relaxed all but the 43 held atoms of the slab's 126 (In₄₈O₆₆F₁₂), in a periodic cell of 14.32 by 14.32 Å at 120° (1.78 nm²) that is 27.5 Å high.", "dft": "Plane-wave PAW DFT in our DFT code, with a cutoff of 570 eV (around which the plane waves fade out), a 2×2 mesh of k-points shifted from Γ by 0.5 and 0.5 of a step, Gaussian smearing of 0.02 eV and a dipole correction. Each gas is one molecule in a box, at the same cutoff. Structures were converged on r²SCAN+rVV10's own forces, to 0.03 eV/Å unless a doubt says otherwise, by our optimiser, in which a learned potential only chooses the next point. Each energy is then a single point with a search for lower electronic states, magnetic ones included. The values in HSE06-D3(BJ), rev-vdW-DF2, RPBE and ωB97M-V are such single points on r²SCAN+rVV10's structures, and not those methods' own minima or saddles. RPBE has no dispersion term, so can put a state that dispersion binds, as it does a large adsorbed molecule, far too high.", "search": "Each changed surface was searched with the potential PET-MAD-S 1.6, learned from r²SCAN without spin, with D3(BJ) added, in 144 to 576 relaxations from random starts, short hot dynamics, ligands placed anew and hops of anions. Only forms in which every ligand is whole and bonded to the reacting atom, and no other metal atom has moved by over 1.6 Å, were counted. Those counts include a deeper search, from new starts and with more moves of anions, for the surface with 2 CH₃ on its In atom and 2 F fewer and the surface without its In atom and 3 F. The vacancy was also searched without the limit on moves, which gained 0.1 eV at most. Molecules' shapes and spins were searched with the learned potential OrbMol-v2. DFT relaxed the lowest one or few of each, and its own lowest is given. A lower form may exist."}, "known_errors": ["This sort missed our check against the temperatures at which chlorosilanes and TiCl₄ begin to etch fluoride powders, which tests only an order. Over 17 cases, the energy of an atom's whole removal from one flat face in r²SCAN+rVV10 put 28 of 38 like pairs (74%) in the measured order, where the mark was 75% and chance gives 50%. Those cases rest on seven slabs, and no other ligand or sort of surface was tested.", "A search with twice the effort and another seed led DFT to a form of one of the changed surfaces over 0.1 eV lower in 11 of 46 repeated cases (by up to 1.33 eV). Those repeats were made without any deeper search. On halides, slabs with 1.5 to 2.1 times the atoms changed 12 cases' energies by 0.076 eV on average (2.1% of their mean size), and by at most 0.22. VASP, on the same structures and where it found the same total moments, changed 26 cases' energies by 0.035 eV on average (1.3% of their mean size), and by at most 0.18. A finer k-mesh changed 24 cases' energies by 0.007 eV on average (0.2% of their mean size), and by at most 0.08.", "With two or more ligands on the atom, one search alone can miss a far lower form. ", "Molecules and crystals passed our check of the changes between like cases, against measured or tabulated enthalpies, which include the vibrations that these energies lack. r²SCAN+rVV10's mean errors, with their shares of the enthalpies' mean size, were 0.17 eV (5%) for 19 sublimations of halides, 0.10 eV (9%) for 13 gaseous dimers and adducts, 0.31 eV (33%) for 9 gas reactions that each exchange two to four F for Cl (half of it from InF₃ alone) and 0.33 eV (35%) for 4 reactions that form gaseous acetylacetonates. In the first two groups its values mostly lie above the enthalpies. On r²SCAN+rVV10's structures the four shares were 4, 8, 50 and 52% in HSE06-D3(BJ); 11, 10, 39 and 46% in rev-vdW-DF2; 43, 42, 41 and 53% in RPBE; 4, 5, 35 and 24% in ωB97M-V.", "Energies are electronic ones, extrapolated to no smearing, with no zero-point, thermal or entropy terms and no spin–orbit coupling. They hold for this slab and coverage, and the slab's size wasn't varied for this case.", "These are differences between minima. No barrier was calculated, nor any decomposition of the ligands, and each gas is the one written molecule, though some would condense or form larger ones."], "values": [{"quantity": "energy to take up the last ligand from its acid", "definition": "[the surface with 1 CH₃ on its In atom and 1 F fewer] + CH₄ → [the surface with 2 CH₃ on its In atom and 2 F fewer] + HF", "eV": {"r²SCAN+rVV10": 3.39, "HSE06-D3(BJ)": 2.92, "rev-vdW-DF2": 2.79, "RPBE": 2.08, "ωB97M-V": 3.36}, "agreement": "The 4 methods with dispersion agree on the sign, and span 0.60 eV, or 18% of r²SCAN+rVV10's value. RPBE, without dispersion, has the same sign as r²SCAN+rVV10."}, {"quantity": "energy for the atom to leave with its ligands", "definition": "[the surface with 2 CH₃ on its In atom and 2 F fewer] → [the surface without its In atom and 3 F] + InF(CH₃)₂", "eV": {"r²SCAN+rVV10": 2.53, "HSE06-D3(BJ)": 2.49, "rev-vdW-DF2": 2.06, "RPBE": 1.07, "ωB97M-V": 2.53}, "agreement": "The 4 methods with dispersion agree on the sign, and span 0.47 eV, or 19% of r²SCAN+rVV10's value. RPBE, without dispersion, has the same sign as r²SCAN+rVV10."}, {"quantity": "energy for the atom to leave as its plain halide", "definition": "[the starting surface] → [the surface without its In atom and 3 F] + InF₃", "eV": {"r²SCAN+rVV10": 6.65, "HSE06-D3(BJ)": 6.17, "rev-vdW-DF2": 5.54, "RPBE": 3.88, "ωB97M-V": 6.68}, "agreement": "The 4 methods with dispersion agree on the sign, and span 1.14 eV, or 17% of r²SCAN+rVV10's value. RPBE, without dispersion, has the same sign as r²SCAN+rVV10."}, {"quantity": "energy of the whole removal from this site", "definition": "[the starting surface] + 2 CH₄ → [the surface without its In atom and 3 F] + InF(CH₃)₂ + 2 HF", "eV": {"r²SCAN+rVV10": 8.01, "HSE06-D3(BJ)": 7.26, "rev-vdW-DF2": 6.75, "RPBE": 5.18, "ωB97M-V": 7.87}, "agreement": "The 4 methods with dispersion agree on the sign, and span 1.26 eV, or 16% of r²SCAN+rVV10's value. RPBE, without dispersion, has the same sign as r²SCAN+rVV10."}, {"quantity": "dimerisation energy of the product", "definition": "2 InF(CH₃)₂ → (InF(CH₃)₂)₂", "eV": {"r²SCAN+rVV10": -2.12, "HSE06-D3(BJ)": -1.92, "rev-vdW-DF2": -1.79, "RPBE": -1.38, "ωB97M-V": -2.04}, "agreement": "The 4 methods with dispersion agree on the sign, and span 0.33 eV, or 16% of r²SCAN+rVV10's value. RPBE, without dispersion, has the same sign as r²SCAN+rVV10."}, {"quantity": "energy to take up the last ligand from another reagent", "definition": "[the surface with 1 CH₃ on its In atom and 1 F fewer] + Al(CH₃)₃ → [the surface with 2 CH₃ on its In atom and 2 F fewer] + AlF(CH₃)₂", "eV": {"r²SCAN+rVV10": 1.22, "HSE06-D3(BJ)": 0.88, "rev-vdW-DF2": 0.69, "RPBE": 0.02, "ωB97M-V": 1.25}, "agreement": "The 4 methods with dispersion agree on the sign, and span 0.56 eV, or 46% of r²SCAN+rVV10's value."}, {"quantity": "energy of the whole removal from this site by that reagent", "definition": "[the starting surface] + 2 Al(CH₃)₃ → [the surface without its In atom and 3 F] + InF(CH₃)₂ + 2 AlF(CH₃)₂", "eV": {"r²SCAN+rVV10": 3.67, "HSE06-D3(BJ)": 3.18, "rev-vdW-DF2": 2.54, "RPBE": 1.06, "ωB97M-V": 3.64}, "agreement": "The 4 methods with dispersion agree on the sign, and span 1.13 eV, or 31% of r²SCAN+rVV10's value. RPBE, without dispersion, has the same sign as r²SCAN+rVV10."}], "notes": ["In the search for the surface with 1 CH₃ on its In atom and 1 F fewer, the learned potential met a form 0.64 eV below its own lowest, in which a ligand broke up or bonded to another atom than a metal's, and which DFT didn't calculate. That form was passed over, so the state may be metastable.", "In the search for the surface with 2 CH₃ on its In atom and 2 F fewer, the learned potential met a form 3.65 eV below its own lowest, in which a ligand broke up or bonded to another atom than a metal's, and which DFT didn't calculate. That form was passed over, so the state may be metastable.", "With 2 CH₃, the In atom has moved 6.3 Å from its site, and is already partly removed."], "states": {"about": "All of these are r²SCAN+rVV10's, unless a key names another method. An atom's number is its place in the cell, and a bonded neighbour is any atom within about 1.3 times the sum of the covalent radii. A slab's gap and edges are those of the whole thin slab at its k-points, surface states and underside included, so they aren't the material's own. Those points omit Γ, so they can overstate even the slab's gap, and serve only to compare states. Where a molecule has no bound empty level, its LUMO is a state of its box. The dipole is the whole cell's, and is positive where its positive end is on top. Numbers differ from state to state. Positions are those of the reacting atom, its ligands and their bonded neighbours, or of the atoms around a vacancy, with the vacuum along +z.", "each": [{"state": "the starting surface", "formula": "In₄₈O₆₆F₁₂", "bonded_neighbours_Å": {"In102": "O85 2.11, O86 2.11, O84 2.11, F122 2.22, F123 2.22, F121 2.22"}, "bonds_that_tie_it_to_the_surface_Å": {"In102": [2.11, 2.11, 2.11, 2.22, 2.22, 2.22]}, "bader_charges_e": {"In102": 2.03}, "gap_eV": {"r²SCAN+rVV10": 1.99, "HSE06-D3(BJ)": 2.96}, "band_edges_from_the_vacuum_eV": {"r²SCAN+rVV10": {"highest_filled": -7.25, "lowest_empty": -5.26}, "HSE06-D3(BJ)": {"highest_filled": -7.94, "lowest_empty": -4.98}}, "dipole_e_Å": 0.04, "positions_Å": "O84 15.99 0.97 12.30; O85 14.33 -1.93 12.30; O86 12.65 0.96 12.30; In102 14.32 0.00 13.16; F121 14.38 1.89 14.32; F122 12.66 -0.89 14.32; F123 15.92 -0.99 14.32"}, {"state": "the surface with 1 CH₃ on its In atom and 1 F fewer", "formula": "In₄₈CH₃O₆₆F₁₁", "other_starts_relaxed_by_dft_lie_higher_by_eV": [0.01, 0.18], "bonded_neighbours_Å": {"In102": "O85 2.12, O84 2.18, O86 2.18, C126 2.20, F121 2.39, F122 2.40"}, "bonds_that_tie_it_to_the_surface_Å": {"In102": [2.12, 2.18, 2.18, 2.39, 2.4]}, "ligands'_bonds_to_metal_atoms_Å": ["CH₃: C126–In102 2.20"], "rise_from_its_starting_place_Å": 0.19, "bader_charges_e": {"In102": 1.79, "C126": -0.43, "sum over the ligands": -0.4}, "gap_eV": {"r²SCAN+rVV10": 2.02, "HSE06-D3(BJ)": 2.98}, "dipole_e_Å": 0.17}, {"state": "the surface with 2 CH₃ on its In atom and 2 F fewer", "formula": "In₄₈C₂H₆O₆₆F₁₀", "other_starts_relaxed_by_dft_lie_higher_by_eV": [0.0, 0.2, 0.36, 0.36, 0.45, 0.63], "bonded_neighbours_Å": {"In102": "C125 2.13, C129 2.16, F121 2.18, O112 2.21"}, "bonds_that_tie_it_to_the_surface_Å": {"In102": [2.18, 2.21]}, "ligands'_bonds_to_metal_atoms_Å": ["CH₃: C125–In102 2.13", "CH₃: C129–In102 2.16"], "rise_from_its_starting_place_Å": 2.82, "bader_charges_e": {"In102": 1.46, "C125": -0.37, "C129": -0.39, "sum over the ligands": -0.7}, "gap_eV": {"r²SCAN+rVV10": 1.73, "HSE06-D3(BJ)": 2.74}, "band_edges_from_the_vacuum_eV": {"r²SCAN+rVV10": {"highest_filled": -6.37, "lowest_empty": -4.64}, "HSE06-D3(BJ)": {"highest_filled": -7.09, "lowest_empty": -4.35}}, "dipole_e_Å": 0.65, "positions_Å": "In102 12.39 5.30 15.98; O112 12.41 4.95 13.81; F121 11.00 6.83 15.30; C125 11.07 3.93 16.93; H126 11.28 2.93 16.57; H127 11.14 3.98 18.01; H128 10.06 4.22 16.61; C129 14.25 6.40 16.01; H130 14.13 7.34 15.45; H131 14.56 6.67 17.02; H132 15.06 5.81 15.57"}, {"state": "CH₄", "formula": "CH₄", "bonded_neighbours_Å": {"H1": "C2 1.09"}, "bader_charges_e": {"H1": -0.01, "C2": 0.02}}, {"state": "HF", "formula": "HF", "bonded_neighbours_Å": {"H1": "F2 0.92"}, "bader_charges_e": {"H1": 0.72, "F2": -0.72}}, {"state": "the surface without its In atom and 3 F", "formula": "In₄₇O₆₆F₉", "other_starts_relaxed_by_dft_lie_higher_by_eV": [0.38, 0.4, 0.47], "bonded_neighbours_Å": {"O86": "In110 2.06, In61 2.08, In100 2.13", "O85": "In109 2.06, In59 2.08, In101 2.13", "O84": "In108 2.06, In60 2.08, In99 2.13", "F120": "In110 2.12, In101 2.21", "F121": "In109 2.12, In99 2.21", "In110": "O86 2.06, O92 2.15, O89 2.15, O117 2.16, F120 2.12", "In109": "O85 2.06, O91 2.15, O88 2.15, O119 2.16, F121 2.12", "In108": "O84 2.06, O90 2.15, O87 2.15, O118 2.16, F122 2.12"}, "gap_eV": {"r²SCAN+rVV10": 1.71, "HSE06-D3(BJ)": 2.71}, "dipole_e_Å": 0.43, "positions_Å": "O84 16.06 0.93 12.23; O85 14.26 -1.97 12.23; O86 12.65 1.04 12.23; In108 16.14 2.71 13.27; In109 15.75 -2.93 13.27; In110 11.07 0.22 13.27; F120 12.13 -1.15 14.48; F121 16.41 -1.32 14.48"}, {"state": "InF(CH₃)₂", "formula": "InC₂H₆F", "bonded_neighbours_Å": {"In1": "F2 1.98, C7 2.13, C3 2.13"}, "bader_charges_e": {"In1": 1.41, "F2": -0.77, "C3": -0.36, "C7": -0.36}, "homo_lumo_gap_eV": {"r²SCAN+rVV10": 5.3, "HSE06-D3(BJ)": 5.99}, "positions_Å": "In1 8.03 7.72 8.45; F2 7.03 6.17 7.73; C3 8.30 7.35 10.53; H4 8.88 6.43 10.64; H5 8.81 8.16 11.04; H6 7.32 7.19 10.98; C7 8.36 9.04 6.80; H8 8.99 9.89 7.06; H9 8.83 8.46 6.00; H10 7.40 9.39 6.45"}, {"state": "InF₃", "formula": "InF₃", "bonded_neighbours_Å": {"In1": "F4 1.92, F3 1.92, F2 1.92"}, "bader_charges_e": {"In1": 2.05, "F4": -0.68}}, {"state": "(InF(CH₃)₂)₂", "formula": "In₂C₄H₁₂F₂", "bonded_neighbours_Å": {"In1": "C3 2.13, C7 2.13, F2 2.15, F12 2.15", "In11": "C13 2.13, C17 2.13, F12 2.15, F2 2.15"}, "bader_charges_e": {"In1": 1.48, "In11": 1.47, "F12": -0.79, "C17": -0.36}}, {"state": "Al(CH₃)₃", "formula": "AlC₃H₉", "bonded_neighbours_Å": {"Al1": "C2 1.95, C10 1.95, C6 1.95"}, "bader_charges_e": {"Al1": 2.35, "C10": -0.75}}, {"state": "AlF(CH₃)₂", "formula": "AlC₂H₆F", "bonded_neighbours_Å": {"Al1": "F2 1.66, C3 1.94, C7 1.94"}, "bader_charges_e": {"Al1": 2.41, "F2": -0.89, "C7": -0.77}}]}, "run_times": ["r²SCAN+rVV10 relaxation in our DFT code, with the learned potential PET-MAD choosing the steps, 19 runs (122 to 132 atoms): 87 to 454 s each on 16 vCPUs (AMD EPYC, Intel Xeon).", "r²SCAN+rVV10 single point in our DFT code, with a search for lower electronic states, 19 runs (122 to 132 atoms): 194 to 581 s each on 16 vCPUs (AMD EPYC, Intel Xeon).", "search for low forms with the learned potential PET-MAD and D3(BJ), 7 runs (122 to 132 atoms): 1,470 to 3,967 s each on 16 vCPUs (AMD EPYC, Intel Xeon).", "search for low forms with the learned potential PET-MAD and D3(BJ) (126 atoms): 1,986 s on 32 vCPUs (AMD EPYC).", "rev-vdW-DF2 single point in our DFT code, with a search for lower electronic states, 5 runs (122 to 132 atoms): 163 to 244 s each on 16 vCPUs (AMD EPYC).", "RPBE single point in our DFT code, with a search for lower electronic states, 5 runs (122 to 132 atoms): 143 to 196 s each on 16 vCPUs (AMD EPYC).", "HSE06-D3(BJ) single point in our DFT code, with a search for lower electronic states, 3 runs (122 to 129 atoms): 30 to 39 s each on one H200.", "ωB97M-V single point in our DFT code, with a search for lower electronic states, 3 runs (122 to 129 atoms): 99 to 112 s each on one H200.", "HSE06-D3(BJ) single point in our DFT code, with a search for lower electronic states (132 atoms): 2,997 s on 32 vCPUs (Intel Xeon).", "ωB97M-V single point in our DFT code, with a search for lower electronic states (132 atoms): 2,735 s on 32 vCPUs (AMD EPYC).", "search for a molecule's low forms with the learned potential OrbMol-v2, 7 runs (2 to 19 atoms): 12 to 73 s each on 8 vCPUs (AMD EPYC).", "r²SCAN+rVV10 relaxation of a molecule in our DFT code, with the learned potential OrbMol-v2 choosing the steps, 7 runs (2 to 20 atoms): 12 to 57 s each on 16 vCPUs (AMD EPYC).", "r²SCAN+rVV10 single point of a molecule in our DFT code, with a search for lower electronic states, 6 runs (2 to 13 atoms): 32 to 58 s each on 8 vCPUs (AMD EPYC).", "rev-vdW-DF2 single point of a molecule in our DFT code, with a search for lower electronic states, 6 runs (2 to 13 atoms): 18 to 43 s each on 8 vCPUs (AMD EPYC).", "RPBE single point of a molecule in our DFT code, with a search for lower electronic states, 6 runs (2 to 13 atoms): 9 to 28 s each on 8 vCPUs (AMD EPYC).", "HSE06-D3(BJ) single point of a molecule in our DFT code, with a search for lower electronic states, 6 runs (2 to 13 atoms): 19 to 63 s each on 8 vCPUs (AMD EPYC).", "ωB97M-V single point of a molecule in our DFT code, with a search for lower electronic states, 3 runs (2 to 5 atoms): 58 to 72 s each on 8 vCPUs (AMD EPYC).", "HSE06-D3(BJ) single point in our DFT code, with a search for lower electronic states (122 atoms): 34 s on one H100.", "ωB97M-V single point in our DFT code, with a search for lower electronic states (122 atoms): 114 s on one H100.", "a run of our DFT code that needed more memory, 3 runs (10 to 13 atoms): 31 to 86 s each on 8 vCPUs (AMD EPYC).", "ωB97M-V single point of a molecule in our DFT code, with a search for lower electronic states, 4 runs (10 to 20 atoms): 16 to 21 s each on one H200.", "r²SCAN+rVV10 single point of a molecule in our DFT code, with a search for lower electronic states (20 atoms): 46 s on 16 vCPUs (AMD EPYC).", "rev-vdW-DF2 single point of a molecule in our DFT code, with a search for lower electronic states (20 atoms): 30 s on 16 vCPUs (AMD EPYC).", "RPBE single point of a molecule in our DFT code, with a search for lower electronic states (20 atoms): 28 s on 16 vCPUs (AMD EPYC).", "HSE06-D3(BJ) single point of a molecule in our DFT code, with a search for lower electronic states (20 atoms): 10 s on one H200."]}